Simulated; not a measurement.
{"formula": "Ba2CuZnSn2", "space_group": "P-6m2", "property": "Bader charges", "method": {"name": "r²SCAN, with Bader's analysis of the density", "program": "our DFT code", "known_error": "In our tests on over 100 crystals, our DFT code's and VASP's mean charges of an element differed by 0.01 e in the median, and by about 0.3 e at most, in perchlorates, where our DFT code's match a calculation with all the electrons."}, "notes": ["Sites are numbered by element in the order of the structure's list, and are given only where an element's atoms differ by 0.05 e or more.", "A Bader charge is not an oxidation state: in a salt it's usually smaller, and in an alloy it also counts how the atoms share the space.", "Our own script averages the atoms' charges, and gives any maximum of the density on a bond between two like atoms of a non-metal or metalloid to those atoms.", "Electrons between the atoms, as in an electride, count as an atom's unless the density has a maximum there.", "The values leave out spin–orbit coupling."], "values": {"mean_charges_e": {"Ba": 1.28, "Cu": -0.46, "Zn": -0.23, "Sn": -0.93}, "charges_of_unlike_sites_e": {"Sn1": -0.96, "Sn2": -0.9}, "mean_basin_volumes_Å3": {"Ba": 30.0, "Cu": 23.7, "Zn": 24.3, "Sn": 39.2}}, "structure": {"cell": {"a": 4.601, "c": 10.169}, "sites": [["Ba", "2g", 0, 0, 0.2421], ["Cu", "1c", "1/3", "2/3", 0], ["Zn", "1f", "2/3", "1/3", 0.5], ["Sn", "1d", "1/3", "2/3", 0.5], ["Sn", "1e", "2/3", "1/3", 0]], "relaxed_in": "r²SCAN", "starting_structure": "a calculated one from the Open Quantum Materials Database"}, "ground_state": {"method": "r²SCAN", "program": "our DFT code", "energy_above_hull_meV_per_atom": 66, "magnetic_order": "none"}, "run_times": {"this_property": ["Our DFT code, r²SCAN single point with Bader charges (6 atoms, 605 k-points): 31 s on 4 vCPUs (Intel Xeon)."]}}